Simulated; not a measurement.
{"material": "amorphous SiO₂/largely crystalline HfO₂ with an oxide layer of 75% Ta and 25% Al", "family": "dipole layers between amorphous silica and largely crystalline hafnia", "design": {"dopant": "Al", "codopant": "Ta", "share": 75}, "added_cations_1e14_per_cm2": {"Al": 1.81, "Ta": 5.44}, "method": "Learned potentials made this structure. NEP89 quenched the two films, and PET-MAD relaxed them, and then, with every mass set to 25 u, melted the middle of the stack at 5000 K, held it at 3200 K for 4.5 ps, cooled it to 1400 K in 9 ps and then to 100 K, and relaxed it. r²SCAN at 500 eV (PAW, Γ point, dipole correction) then relaxed it for up to 12 steps, towards 0.12 eV/Å. Atoms tagged 0 stayed where the potentials put them, and those tagged 2 moved as one body. The undoped stacks' and crystalline oxides' values were calculated beforehand in the DFT code, with the same PAW files. A threshold shift is the vacuum step of a blank, which is the same stack with a layer of HfO₂, less this stack's.", "check_against_measurements": "This method missed its check: for six elements, differences between mean shifts were 0.32 V off, where 0.25 was allowed and predicting no change gives 0.44. That supports a large change's direction, and not its size. The other quantities are unchecked. Measured with Al alone, in other stacks: +40 mV for each 10¹⁴/cm² (Suarez-Segovia et al., IEEE Electron Device Letters), and +0.12 V for 0.56 nm of its oxide (Zheng et al., IEEE Transactions on Electron Devices, 2022).", "limits": "There is no silicon channel, gate metal or fixed charge, and the layer was put at the interface by hand. The potentials have no explicit long-range electrostatics. PET-MAD's energies favour large dipoles more than r²SCAN's do, so it probably exaggerates differences between layers. The slab's free faces can set its gap. The melt's height is fixed by an assumed volume for each oxide, which the added thickness mostly repeats.", "note": "This is one small glass. Its step scatters from glass to glass by 0.6 to 1.2 V, depending on the layer, so only the mean of many is a prediction. A state's shares are as the DFT code divides it among the atoms, and another division would give other shares.", "zero_of_the_shifts": "The blank only adds HfO₂ to HfO₂, which should shift nothing, yet its vacuum step lies 0.26 ± 0.05 V from that of the stack with no layer, for an unknown cause. So the zero of these shifts is unsure by about that much, and those from the blank were mostly more negative than the measured ones.", "threshold_shift_of_all_cells_V": {"mean": 0.017, "standard_error": 0.079, "cells": 126, "mean_from_the_stack_with_no_layer": 0.278}, "r2SCAN": {"vacuum_step_hafnia_less_silica_eV": -1.099, "slab_gap_eV": 3.815, "highest_filled_state_shares": {"O": 0.95, "Si": 0.0, "Hf": 0.05, "Ta": 0.0, "Al": 0.0}, "lowest_empty_state_shares": {"O": 0.36, "Si": 0.0, "Hf": 0.07, "Ta": 0.56, "Al": 0.0}, "threshold_shift_V": -0.394, "largest_force_left_eV_per_angstrom": 0.158, "dopants": {"Al": {"effective_coordination_number": 3.96, "oxygen_bond_angstrom": 1.743, "share_of_its_oxygens_on_Si": 0.12, "share_of_its_oxygens_on_Hf": 0.5}, "Ta": {"effective_coordination_number": 5.0, "oxygen_bond_angstrom": 1.94, "share_of_its_oxygens_on_Si": 0.08, "share_of_its_oxygens_on_Hf": 0.58}}, "Si_O_Si_bridges": 46, "oxygens_on_one_Si": 4, "O_O_bonds": 0}, "HSE06_on_that_structure": {"vacuum_step_hafnia_less_silica_eV": -1.165, "slab_gap_eV": 4.904}, "structure_from_the_learned_potentials": {"cell_angstrom": [10.5, 10.5, 29.0], "elements": "O Si Si O O Si Si O O Si O O Si O O O O O Si O O O O O O O O O Si O O Si O O O Si Si O O O Si O O O Si O O Si O O Si Si Si O Si O O O O Si O O Si Si Si O Si Si O O O O Hf Hf O Hf Hf O O O Hf Hf O O O O O O O O O O Hf O O O Hf Hf Hf O O O O O O Hf O Hf O O O O O O O O O Hf Hf Hf O O O Hf O O O Hf O O Hf Hf Hf O O Hf O O Hf O O Hf O Hf O O O Ta Al O O O Ta O O O O Ta Ta Ta O O O O O O O Al O Ta", "tags": "10001011111010010011000010101010111011110000100001011100011010100010011012111211221212221212222112122111222112121122222121111112121121222211112211111111111111111111111111", "positions_angstrom": [[10.185, 10.46, 9.943], [2.773, 7.508, 5.882], [5.548, 6.995, 6.686], [3.584, 1.217, 7.627], [2.456, 2.182, 9.77], [3.217, 6.475, 8.393], [10.346, 4.974, 10.385], [2.846, 3.009, 12.245], [3.73, 10.388, 9.95], [4.166, 10.156, 11.506], [8.289, 2.506, 8.993], [2.497, 7.604, 7.482], [3.006, 1.792, 13.339], [8.548, 8.969, 5.724], [0.393, 4.509, 6.461], [10.432, 8.817, 12.036], [6.854, 7.806, 7.198], [10.115, 5.268, 8.824], [3.705, 1.313, 9.204], [4.21, 8.573, 11.734], [9.142, 8.653, 8.295], [6.147, 5.694, 5.925], [2.276, 0.732, 5.495], [8.913, 0.657, 7.262], [1.335, 4.407, 10.638], [10.33, 0.14, 5.117], [1.78, 1.768, 14.44], [8.212, 4.478, 7.168], [9.811, 10.224, 11.562], [4.796, 1.503, 5.345], [9.209, 3.983, 10.961], [2.027, 4.667, 6.415], [3.177, 6.828, 9.923], [8.206, 10.019, 11.77], [5.092, 2.092, 9.576], [0.05, 9.358, 8.715], [5.319, 3.696, 9.373], [3.125, 0.39, 12.504], [5.663, 0.188, 11.736], [1.955, 7.293, 12.003], [6.69, 4.342, 6.625], [7.545, 0.778, 5.001], [4.416, 7.71, 5.73], [2.776, 3.269, 6.005], [7.103, 0.474, 11.107], [5.593, 3.934, 7.768], [2.401, 5.958, 5.447], [9.656, 5.201, 7.276], [9.346, 6.672, 6.666], [7.512, 2.015, 11.442], [8.824, 0.057, 5.729], [2.648, 3.488, 10.713], [0.622, 7.675, 11.162], [0.851, 8.24, 9.635], [1.202, 10.078, 5.822], [2.55, 5.073, 7.903], [4.798, 6.534, 8.047], [10.174, 6.375, 11.141], [3.969, 4.276, 10.089], [6.364, 1.635, 5.758], [6.639, 4.169, 10.191], [6.475, 1.238, 7.34], [7.926, 3.192, 10.425], [3.366, 1.736, 6.112], [7.773, 1.135, 8.324], [0.888, 9.844, 7.413], [3.457, 7.182, 11.446], [8.456, 7.984, 6.99], [6.737, 3.186, 5.513], [2.948, 6.152, 14.307], [7.239, 0.18, 9.509], [1.851, 8.677, 5.229], [4.632, 2.697, 19.887], [4.631, 2.182, 23.573], [5.957, 2.532, 16.441], [8.152, 3.099, 19.832], [1.359, 8.672, 19.792], [2.88, 1.033, 23.997], [1.092, 9.813, 18.257], [8.45, 1.916, 18.048], [2.877, 10.099, 22.47], [6.383, 10.097, 22.468], [10.158, 1.866, 19.869], [4.63, 3.434, 21.991], [5.073, 9.145, 17.783], [6.382, 8.725, 23.938], [9.88, 8.724, 23.949], [8.141, 8.686, 21.987], [7.94, 4.832, 15.633], [2.878, 6.286, 23.998], [4.652, 0.911, 18.833], [4.63, 0.71, 22.182], [9.878, 4.844, 22.474], [8.13, 5.962, 22.178], [6.381, 1.032, 23.996], [2.863, 9.927, 20.43], [7.939, 8.645, 19.873], [4.63, 7.432, 23.57], [3.034, 5.833, 18.641], [1.122, 8.686, 21.987], [8.132, 3.436, 21.99], [9.86, 9.561, 20.234], [9.579, 10.244, 15.96], [4.66, 4.414, 18.809], [1.129, 0.713, 22.181], [2.877, 4.845, 22.476], [4.629, 5.959, 22.184], [9.967, 0.403, 18.22], [6.676, 4.763, 20.396], [6.382, 3.474, 23.944], [2.518, 4.724, 20.292], [8.132, 0.713, 22.178], [10.389, 6.612, 14.177], [0.917, 6.758, 19.08], [1.129, 3.435, 21.994], [2.876, 8.725, 23.938], [6.38, 6.284, 23.997], [8.132, 2.18, 23.572], [6.38, 4.846, 22.473], [6.358, 5.838, 18.792], [4.631, 8.684, 21.987], [7.972, 4.404, 18.185], [0.746, 3.834, 18.213], [4.994, 0.603, 16.886], [8.342, 6.848, 18.959], [6.478, 9.948, 20.392], [3.232, 7.713, 19.361], [8.132, 7.432, 23.569], [4.722, 6.57, 17.512], [9.876, 3.472, 23.948], [7.873, 2.998, 16.472], [10.329, 1.079, 14.666], [1.127, 7.433, 23.571], [6.076, 7.546, 19.77], [9.877, 6.28, 23.999], [9.88, 10.094, 22.472], [9.88, 1.029, 23.999], [1.128, 5.961, 22.183], [4.669, 9.242, 19.776], [9.878, 4.508, 20.304], [3.428, 2.599, 16.558], [9.876, 5.678, 18.481], [2.88, 3.475, 23.949], [1.129, 2.179, 23.576], [3.613, 9.985, 15.967], [8.366, 9.592, 18.14], [4.474, 6.12, 12.143], [8.65, 6.399, 14.992], [8.024, 9.521, 16.39], [2.33, 5.074, 16.883], [7.982, 7.845, 15.897], [8.925, 2.346, 14.953], [1.084, 3.151, 20.008], [6.658, 0.001, 16.088], [5.133, 4.699, 14.86], [2.591, 2.145, 19.865], [0.976, 4.18, 15.041], [5.186, 6.236, 13.891], [1.437, 6.107, 15.302], [1.644, 3.179, 16.46], [6.495, 2.177, 20.135], [4.378, 2.044, 14.131], [10.074, 6.074, 16.556], [2.205, 7.56, 16.455], [10.267, 0.789, 12.684], [0.516, 1.698, 16.784], [4.96, 7.8, 14.916], [4.694, 3.14, 15.404], [7.064, 6.425, 13.731], [3.985, 8.198, 16.47]]}, "structure_after_r2SCAN": {"cell_angstrom": [10.5, 10.5, 29.0], "elements": "O Si Si O O Si Si O O Si O O Si O O O O O Si O O O O O O O O O Si O O Si O O O Si Si O O O Si O O O Si O O Si O O Si Si Si O Si O O O O Si O O Si Si Si O Si Si O O O O Hf Hf O Hf Hf O O O Hf Hf O O O O O O O O O O Hf O O O Hf Hf Hf O O O O O O Hf O Hf O O O O O O O O O Hf Hf Hf O O O Hf O O O Hf O O Hf Hf Hf O O Hf O O Hf O O Hf O Hf O O O Ta Al O O O Ta O O O O Ta Ta Ta O O O O O O O Al O Ta", "tags": "10001011111010010011000010101010111011110000100001011100011010100010011012111211221212221212222112122111222112121122222121111112121121222211112211111111111111111111111111", "positions_angstrom": [[10.241, 10.495, 9.892], [2.773, 7.508, 5.882], [5.548, 6.995, 6.686], [3.584, 1.217, 7.627], [2.481, 2.257, 9.758], [3.217, 6.475, 8.393], [10.34, 5.005, 10.387], [2.987, 3.215, 12.181], [3.771, 10.446, 9.955], [4.212, 10.229, 11.508], [8.287, 2.507, 8.993], [2.497, 7.604, 7.482], [3.203, 2.017, 13.262], [8.548, 8.969, 5.724], [0.393, 4.509, 6.461], [10.568, 8.891, 12.008], [6.854, 7.806, 7.198], [10.115, 5.268, 8.824], [3.721, 1.364, 9.202], [4.051, 8.676, 11.81], [9.142, 8.653, 8.295], [6.147, 5.694, 5.925], [2.276, 0.732, 5.495], [8.913, 0.657, 7.262], [1.352, 4.488, 10.61], [10.33, 0.14, 5.117], [1.974, 2.055, 14.353], [8.212, 4.478, 7.168], [9.947, 10.295, 11.52], [4.796, 1.503, 5.345], [9.234, 3.98, 10.962], [2.027, 4.667, 6.415], [3.224, 6.926, 9.9], [8.349, 10.096, 11.792], [5.102, 2.143, 9.597], [0.05, 9.358, 8.715], [5.344, 3.74, 9.369], [3.264, 0.605, 12.47], [5.761, 0.088, 11.734], [1.956, 7.153, 11.958], [6.69, 4.342, 6.625], [7.545, 0.778, 5.001], [4.416, 7.71, 5.73], [2.776, 3.269, 6.005], [7.184, 0.472, 11.123], [5.593, 3.934, 7.768], [2.401, 5.958, 5.447], [9.656, 5.201, 7.276], [9.346, 6.672, 6.666], [7.508, 2.035, 11.438], [8.824, 0.057, 5.729], [2.683, 3.597, 10.65], [0.639, 7.668, 11.155], [0.842, 8.22, 9.62], [1.202, 10.078, 5.822], [2.55, 5.073, 7.903], [4.798, 6.534, 8.047], [10.125, 6.409, 11.14], [3.992, 4.377, 10.009], [6.364, 1.635, 5.758], [6.669, 4.2, 10.182], [6.475, 1.238, 7.34], [7.94, 3.206, 10.422], [3.366, 1.736, 6.112], [7.773, 1.135, 8.324], [0.888, 9.844, 7.413], [3.474, 7.228, 11.441], [8.456, 7.984, 6.99], [6.737, 3.186, 5.513], [3.367, 6.915, 14.418], [7.284, 0.176, 9.522], [1.851, 8.677, 5.229], [4.854, 2.918, 19.533], [4.859, 2.448, 23.262], [6.187, 2.746, 16.21], [8.362, 3.359, 19.549], [1.598, 8.944, 19.498], [3.108, 1.3, 23.686], [1.303, 10.098, 17.968], [8.646, 2.151, 17.791], [3.105, 10.366, 22.158], [6.611, 10.364, 22.157], [10.37, 2.151, 19.609], [4.858, 3.701, 21.68], [5.057, 9.362, 17.4], [6.61, 8.992, 23.627], [10.108, 8.991, 23.638], [8.369, 8.953, 21.675], [8.289, 5.058, 15.362], [3.106, 6.553, 23.687], [4.892, 1.182, 18.425], [4.858, 0.977, 21.871], [10.106, 5.111, 22.163], [8.358, 6.229, 21.867], [6.609, 1.3, 23.685], [3.101, 10.209, 20.108], [8.14, 8.885, 19.584], [4.858, 7.699, 23.259], [3.261, 6.135, 18.352], [1.35, 8.953, 21.675], [8.36, 3.703, 21.678], [10.077, 9.863, 19.928], [9.78, 10.425, 15.721], [4.896, 4.673, 18.516], [1.357, 0.98, 21.87], [3.105, 5.112, 22.165], [4.857, 6.226, 21.872], [10.156, 0.645, 18.024], [6.922, 5.052, 20.084], [6.61, 3.741, 23.633], [2.725, 4.976, 19.973], [8.36, 0.98, 21.866], [10.699, 6.962, 13.988], [1.1, 7.034, 18.847], [1.357, 3.702, 21.683], [3.104, 8.992, 23.626], [6.608, 6.551, 23.685], [8.36, 2.447, 23.26], [6.608, 5.113, 22.162], [6.585, 6.081, 18.47], [4.859, 8.952, 21.675], [8.194, 4.651, 17.884], [0.943, 4.094, 17.905], [5.133, 0.758, 16.466], [8.572, 7.105, 18.667], [6.679, 10.194, 20.077], [3.454, 7.921, 19.226], [8.36, 7.699, 23.258], [4.912, 6.81, 17.204], [10.104, 3.739, 23.636], [8.088, 3.229, 16.222], [10.517, 1.284, 14.51], [1.355, 7.7, 23.259], [6.297, 7.821, 19.39], [10.105, 6.547, 23.687], [10.108, 10.361, 22.16], [10.108, 1.296, 23.688], [1.356, 6.228, 21.871], [4.878, 9.482, 19.424], [10.096, 4.778, 20.008], [3.618, 2.879, 16.361], [10.104, 5.935, 18.241], [3.108, 3.742, 23.638], [1.357, 2.446, 23.265], [3.829, 10.08, 15.41], [8.536, 9.845, 17.871], [4.608, 6.25, 12.07], [8.949, 6.64, 14.714], [8.217, 9.726, 16.13], [2.572, 5.291, 16.612], [8.249, 8.039, 15.653], [9.098, 2.535, 14.688], [1.328, 3.422, 19.7], [6.84, 0.177, 15.787], [5.387, 5.005, 14.719], [2.807, 2.382, 19.552], [1.349, 4.545, 14.692], [5.593, 6.497, 13.682], [1.675, 6.436, 15.173], [1.843, 3.43, 16.148], [6.706, 2.445, 19.875], [4.59, 2.281, 14.031], [10.403, 6.325, 16.304], [2.355, 7.776, 16.508], [10.491, 0.909, 12.535], [0.664, 1.982, 16.539], [5.592, 8.031, 14.719], [4.924, 3.448, 15.263], [7.457, 6.583, 13.381], [4.139, 8.311, 15.993]]}, "run_times": ["melt and quench of 2 cells with the learned potential PET-MAD, 64 runs (170 atoms): 2,696 to 5,265 s each on 4 vCPUs (AMD EPYC, Intel Xeon).", "r²SCAN relaxation, 128 runs (170 atoms): 122 to 1,030 s each on 16 vCPUs (AMD EPYC, Intel Xeon).", "HSE06 single point, 4 runs (170 atoms): 577 to 1,175 s each on 16 vCPUs (Intel Xeon)."]}